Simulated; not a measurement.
{"formula": "Y3Zn4Si4", "space_group": "Immm", "property": "electric field gradients and quadrupole couplings", "method": {"name": "r²SCAN", "program": "dft", "known_error": "In our tests on 74 crystals, 83 quadrupole couplings of various elements lay typically 10% from the measured ones, and within 25% four times in five, though small ones can be far off."}, "notes": ["The gradients are for atoms at rest. Vzz is the tensor's principal value of largest size. A coupling is the size of eQVzz/h, for the isotope's tabulated quadrupole moment Q (Stone, IAEA, INDC(NDS)-0833, 2021). A site's number counts its element's sites in the structure's order."], "caution": "Some of these results are doubtful; see the notes after them.", "values": {"sites": {"Y1": {"Vzz_1e21_V_per_m2": -2.32, "asymmetry": 0.04}, "Y2": {"Vzz_1e21_V_per_m2": -2.44, "asymmetry": 0.85}, "Zn1": {"Vzz_1e21_V_per_m2": -2.83, "asymmetry": 0.03, "Vzz_axis": "along c", "isotope": "67Zn", "quadrupole_coupling_size_MHz": 8.36, "highest_NQR_line_MHz": 2.51}, "Zn2": {"Vzz_1e21_V_per_m2": 0.66, "asymmetry": 0.67, "Vzz_axis": "along a", "isotope": "67Zn", "quadrupole_coupling_size_MHz": 1.95, "highest_NQR_line_MHz": 0.546}, "Si1": {"Vzz_1e21_V_per_m2": 1.39, "asymmetry": 0.09}, "Si2": {"Vzz_1e21_V_per_m2": 0.69, "asymmetry": 0.07}}}, "structure": {"cell": {"a": 4.044, "b": 4.077, "c": 24.423}, "sites": [["Y", "2a", 0, 0, 0], ["Y", "4j", 0.5, 0, 0.3567], ["Zn", "4i", 0, 0, 0.2503], ["Zn", "4j", 0.5, 0, 0.0943], ["Si", "4i", 0, 0, 0.4524], ["Si", "4j", 0.5, 0, 0.1898]], "relaxed_in": "r²SCAN", "starting_structure": "a calculated one from the Open Quantum Materials Database"}, "ground_state": {"method": "r²SCAN", "program": "dft", "energy_above_hull_meV_per_atom": 7, "magnetic_order": "none"}, "notes_on_the_results": {"notes": ["At Zn2, a coarser mesh of k-points changes the gradient by 18%.", "At Y1, Y2, Si1 and Si2, a coarser mesh of k-points may change the gradient by up to a quarter, or by 0.04 × 10²¹ V/m² where it is small.", "Where the asymmetry is near 1, Vzz's sign and axis say little."]}, "run_times": {"this_property": ["r²SCAN single point with electric field gradients, 2 runs (11 atoms): 10 s (560 k-points) and 13 s (960 k-points) on 16 vCPUs (AMD EPYC)."]}}